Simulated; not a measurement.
{"formula": "CrNi3", "space_group": "I4/mmm", "property": "plasma frequency and Fermi velocity", "method": {"name": "r²SCAN", "program": "The DFT code and BoltzTraP2 26.3.1", "known_error": "In our tests on 28 metals, its plasma frequencies missed the measured ones by 13% in the median and were mostly too high, most of all in the magnets Fe and FeSn, at 1.7 and 2.6 times the measured."}, "notes": ["BoltzTraP2 interpolated the bands from 224 irreducible k-points. The sums over the Fermi surface are at 300 K, without spin–orbit coupling. The plasma frequency is Drude's, unscreened. All electrons are taken to have one mean free path λ, which isn't calculated. Correlations that make electrons heavier are left out.", "These are the figures of the magnetic order that is given, and can change much with that order.", "The remaining notes are on the crystal's structure and ground state.", "r²SCAN puts the magnetic metals Cr, Fe and Co too low in energy beside many of their compounds, so one that has been made can seem unstable, most of all where that element is among its competing phases.", "r²SCAN can give a metal moments that are too large, or that the real one lacks, and can choose the wrong order."], "values": {"plasma_frequency_eV": 3.75, "rms_fermi_velocity_1e5_m_per_s": 2.44, "resistivity_times_mean_free_path_1e-16_ohm_m2": 9.7, "lowest_plasma_frequency_eV": 3.26, "highest_plasma_frequency_eV": 3.97, "resistivity_times_mean_free_path_along_best_axis_1e-16_ohm_m2": 9.02, "resistivity_times_mean_free_path_along_worst_axis_1e-16_ohm_m2": 11.4, "spin_polarisation_of_current_percent": -1}, "structure": {"cell": {"a": 3.495, "c": 7.153}, "sites": [["Cr", "2a", 0, 0, 0], ["Ni", "2b", 0, 0, 0.5], ["Ni", "4d", 0, 0.5, 0.25]], "relaxed_in": "r²SCAN", "starting_structure": "a calculated one from the Alexandria database"}, "ground_state": {"method": "r²SCAN", "program": "dft", "energy_above_hull_meV_per_atom": 20, "magnetic_order": "ferrimagnetic"}, "notes_on_the_results": {"notes": ["The plasma frequency is 3.97 eV in the ab plane and 3.26 along c, with a root mean square of 3.75.", "The resistivity times λ is 9.02 × 10⁻¹⁶ Ω m² in the ab plane and 11.4 along c, with a harmonic mean of 9.70.", "The mean plasma frequency is 2.64 eV for the majority spin and 2.66 eV for the minority spin, which add in squares. In these sums the two spins have 0.37 and 0.61 states per eV and atom, with root-mean-square velocities of 2.81 and 2.19 × 10⁵ m/s. With one relaxation time, the current's spin polarisation is 1%, in favour of the minority spin."]}, "run_times": {"this_property": ["r²SCAN single point with band energies, 3 runs (8 atoms, 980 k-points, spin-polarised): from 11 s (bands at 93 k-points) to 21 s (bands at 320 k-points) on 16 vCPUs (AMD EPYC), summing to 46 s.", "BoltzTraP2, band interpolation and Boltzmann transport, 2 runs (8 atoms): 5 s (19 bands, 93 irreducible k-points) and 6 s (18 bands, 224 irreducible k-points) on 4 vCPUs (AMD EPYC).", "Together these used 13 vCPU-minutes."]}}